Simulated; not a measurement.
{"formula": "UPb3", "space_group": "Pm-3m", "property": "Bader charges", "method": {"name": "r²SCAN, with Bader's analysis of the density", "program": "our DFT code", "known_error": "In our tests on over 100 crystals, our DFT code's and VASP's mean charges of an element differed by 0.01 e in the median, and by about 0.3 e at most, in perchlorates, where our DFT code's match a calculation with all the electrons."}, "notes": ["A Bader charge is not an oxidation state: in a salt it's usually smaller, and in an alloy it also counts how the atoms share the space.", "Our own script averages the atoms' charges, and gives any maximum of the density on a bond between two like atoms of a non-metal or metalloid to those atoms.", "Electrons between the atoms, as in an electride, count as an atom's unless the density has a maximum there.", "The values leave out spin–orbit coupling.", "The remaining notes are on the crystal's structure and ground state.", "A partly filled 5f shell has several states in r²SCAN, and a calculation can end in one that is up to 0.1 eV per atom above the lowest, with another gap and another ranking of the magnetic orders. In our tests, r²SCAN's volumes for metals with moments on uranium ran from 4% too small to 7% too large.", "DFT can miss strong correlation in the 5f bands of uranium, so the real states at the Fermi level may be quite different.", "r²SCAN can give a metal moments that are too large, or that the real one lacks, and can choose the wrong order."], "caution": "The crystal's structure or ground state is in some doubt; see the notes after the results.", "structure": {"cell": {"a": 4.859}, "sites": [["U", "1a", 0, 0, 0], ["Pb", "3c", 0, 0.5, 0.5]], "relaxed_in": "r²SCAN", "starting_structure": "a measured one from the Crystallography Open Database"}, "values": {"mean_charges_e": {"U": 1.33, "Pb": -0.44}, "mean_basin_volumes_Å3": {"U": 25.1, "Pb": 29.9}}, "ground_state": {"method": "r²SCAN", "program": "our DFT code", "energy_above_hull_meV_per_atom": 0, "magnetic_order": "antiferromagnetic", "kind_of_order_is_decided_in_this_method": false}, "notes_on_the_results": {"notes": ["The remaining notes are on the crystal's structure and ground state.", "The ground state's moments on uranium are the spins alone, without the orbital moments that spin–orbit coupling brings. The real moments on uranium, and their order, may be quite different, and in many such metals they vanish.", "Relaxing the crystal in its magnetic order failed or led to another order, so its structure is not its own minimum.", "Its orders lie further apart than couplings of spins could put them, mostly by their fillings of the 5f orbitals, so the order is in doubt."]}, "run_times": {"this_property": ["Our DFT code, r²SCAN single point with Bader charges (8 atoms, 350 k-points, spin-polarised): 45 s on 4 vCPUs (AMD EPYC)."]}}